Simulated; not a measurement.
{"formula": "Rb2BaV3F12", "space_group": "C2/m", "property": "magnetic ground state among collinear orders", "method": {"name": "r²SCAN+U (U = 1 eV on V)", "program": "dft", "known_error": "On oxides and halides with a U in our tests, it told rightly whether a magnet has a net moment or is an antiferromagnet in 158 of 184, missed measured ordered moments by 0.3 μB on average, and gave an order to 10 of 11 that really have none. Its competing phases and elements may have used any of our builds. Put on one zero, their energies agreed within 0.13 meV per atom in nine of ten, but about one magnetic run in fifty ended in another state."}, "notes": ["The moments are spins alone, and a site's is that within a sphere whose radius is about 0.4 of its atom's shortest bond.", "A label such as V2 counts that element's sites, in the structure's order.", "The polarisation is averaged over about 0.1 eV.", "With a U, an order of the d orbitals can distort a crystal far more than it really does."], "caution": "Some of these results are doubtful; see the notes after them.", "structure": {"cell": {"a": 13.055, "b": 7.503, "c": 7.167, "beta": 123.06}, "sites": [["Rb", "4i", 0.3608, 0, 0.15], ["Ba", "2a", 0, 0, 0], ["V", "2c", 0, 0, 0.5], ["V", "4f", 0.25, 0.25, 0.5], ["F", "4i", 0.128, 0, 0.8013], ["F", "4i", 0.3042, 0, 0.5265], ["F", "8j", 0.0775, 0.183, 0.4188], ["F", "8j", 0.1796, 0.2351, 0.1764]], "relaxed_in": "r²SCAN+U (U = 1 eV on V)", "starting_structure": "a calculated one from the Alexandria database"}, "values": {"magnetic_order": "ferromagnetic", "kind_of_order_is_decided_in_this_method": false, "net_moment_μB_per_formula_unit": 7.0, "magnetisation_T": 0.28, "site_moments_μB": {"V2": 1.9, "V1": 1.51}, "spin_polarisation_at_fermi_level_percent": 100, "whole_band_gap_of_the_insulating_spin_eV": 6.32, "list_of_orders_from_another_structure_or_filling": [{"order": "parallel spins", "energy_meV_per_magnetic_atom": 0}, {"order": "spins opposed in none of the V–V pairs at 3.79 Å and all at 6.26 Å", "energy_meV_per_magnetic_atom": 0.2}, {"order": "spins opposed in 1/3 of the V–V pairs at 3.79 Å and 1/3 at 6.26 Å", "energy_meV_per_magnetic_atom": 8.8}, {"order": "spins opposed in 1/3 of the V–V pairs at 3.79 Å and 1/6 at 6.26 Å", "energy_meV_per_magnetic_atom": 8.8}]}, "ground_state": {"method": "r²SCAN+U", "program": "dft", "energy_above_hull_meV_per_atom": 21}, "notes_on_the_results": {"notes": ["By their coarse meshes of k-points, the list's energies can be several meV off.", "The runs in the list of orders had another structure, spin state or filling of the orbitals than the ground state, so their energies don't measure the coupling of its spins.", "The crystal's relaxation moved far from the starting structure.", "The crystal's relaxation began in space group R-3m with 18 atoms in the primitive cell, and didn't keep that symmetry.", "The magnetic order is undecided, since the lowest states are too close to rank with confidence. One of them has opposed spins and no net moment, and the values are for another. The pairs that F bridges at over 140° are V–F–V at 3.75 Å (143°).", "This is the lowest state found from nine collinear starts. The list's distances and energies, per V, are from rougher runs with fewer k-points, on the structure to which parallel spins first relaxed. With the two compared states relaxed and with the full k-points, the best other state of short period (spins opposed in 2/3 of the pairs at 3.79 Å and 2/3 at 6.26 Å) lies 0.5 meV per V higher. An order that turns over less often, as with two layers up and two down, or unevenly, as with one spin in four, lies closer to parallel spins, at +0.2 meV per V with the full k-points, but isn't counted as the best other state. The list leaves out further states, from +18.2 up.", "Parallel spins gain 27 meV per V by a distortion that changes the crystal's symmetry, to which an opposed order led, and the comparison allows for that.", "The electrons with a U may settle in several states, and this is the lowest that a search found in this cell. The orbitals with a U have less symmetry than the starting structure, and the atoms were free to follow.", "The ground state's Fermi level lies about 0.3 eV above a gap of about 0.6 eV, with 1 electron between them for every 18 atoms, and about 0.3 eV below a gap of about 1.1 eV, with 2 holes between them for every 18 atoms. It is a half-metal, with its gap in the minority spin.", "The crystal comes out as a metal with its U, which suits insulators: a U favours moments, and an order of charges or orbitals that would open a gap can be missed."]}}